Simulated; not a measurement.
{"formula": "AgInTeSe", "space_group": "Cc", "property": "electronic permittivity and Born charges", "method": {"name": "HSE06 perturbation theory, with the ions held, on the structure from r²SCAN+rVV10", "program": "dft", "known_error": "In our tests of HSE06 on 19 crystals without moments, the electronic permittivity was typically 2% from the measured one, and at worst 35% too low."}, "notes": ["The structure's stability wasn't tested in HSE06.", "The values leave out spin–orbit coupling.", "The remaining notes are on the crystal's structure and ground state.", "r²SCAN+rVV10 puts Cu's and Ag's filled d levels too high, so such a compound's gap is typically 0.6 to 1.1 eV too narrow, and can close.", "With spin–orbit coupling a gap in r²SCAN+rVV10 is usually too narrow, so it needn't be nearer the real one than the gap without."], "caution": "Some of these results are doubtful; see the notes after them.", "values": {"electronic_permittivity": null, "refractive_index": null, "principal_refractive_indices": null, "birefringence": null, "reflectance_below_the_gap": null, "electronic_polarisability_Å3_per_formula_unit": null, "electronic_permittivity_tensor": null, "born_charges_e": null}, "structure": {"cell": {"a": 8.888, "b": 8.899, "c": 7.527, "beta": 125.23}, "sites": [["Ag", "4a", 0, 0.1396, 0], ["In", "4a", 0.0198, 0.383, 0.4984], ["Te", "4a", 0.135, 0.1214, 0.7482], ["Se", "4a", 0.1362, 0.3796, 0.2495]], "relaxed_in": "r²SCAN+rVV10", "starting_structure": "a calculated one from the Open Quantum Materials Database"}, "ground_state": {"method": "r²SCAN+rVV10", "program": "dft", "energy_above_hull_meV_per_atom": 7, "magnetic_order": "none"}, "notes_on_the_results": {"notes": ["The numbers that follow are only as calculated, and are too unsure to count as results. The response to a field didn't converge with the k-points of our usual mesh, and no finer one was run.", "Electronic permittivity ε∞, with the ions held: 7.31 along b, and from 7.27 to 7.45 in the plane of a and c, with a mean of 7.34. Well below the gap and above the vibrations, the mean gives a refractive index of 2.710, and the birefringence is 0.034.", "Born charges in e, as means over directions: Ag +1.21, In +2.84, Te −1.78 (principal values −2.41, −1.62 and −1.30), Se −2.27 (principal values −3.05, −2.04 and −1.72).", "Where the gap without exact exchange is narrow or closed, as it is here, HSE06's electronic permittivity can be far off."]}, "run_times": {"this_property": ["HSE06 single point (8 atoms, 32 k-points): 25 s on 16 vCPUs (AMD EPYC).", "HSE06 DFPT permittivity and Born charges with their ground state (8 atoms, 32 k-points): 23 min on 16 vCPUs (AMD EPYC).", "Together these used 6.3 vCPU-hours."]}}